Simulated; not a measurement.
{"formula": "Hf2SbTe2", "space_group": "P2_1/m", "property": "relaxed structure and formation energy", "method": {"name": "r²SCAN+rVV10", "program": "dft"}, "notes": ["A learned potential took the relaxation's first steps, and DFT finished it. No distortion of lower symmetry was looked for, except any that an order of spins or orbitals brings, so the crystal may be unstable against one.", "The values with spin–orbit coupling rest on a further run, with no atom moved. All the others leave it out.", "The hull is built from a list of measured and predicted phases of these elements, in the same method. Most of those were relaxed by a learned potential and then loosely by DFT, which in a few left the potential's cell as it was.", "In our tests the cohesive energies of 22 transition metals missed by 0.4 eV per atom on average, and a compound carries its elements' errors in proportion.", "The states at the Fermi level are averaged over about 0.1 eV.", "A label such as Hf1 counts that element's sites, in the structure's order.", "The formation energy is relative to hcp Hf, rhombohedral Sb and trigonal Te.", "Our list of phases has no other structure of this formula, so none was compared."], "values": {"formation_energy_eV_per_atom": -0.806, "energy_above_hull_meV_per_atom": 43, "cohesive_energy_eV_per_atom": 5.04, "band_gap_eV": 0.0, "states_at_fermi_level_per_eV_per_atom": 0.49, "unenhanced_sommerfeld_coefficient_mJ_per_K2_per_mol_of_atoms": 1.15, "density_g_per_cm3": 8.73, "volume_Å3_per_atom": 27.93, "magnetic_order": "none", "formation_energy_with_spin_orbit_eV_per_atom": -0.806, "band_gap_with_spin_orbit_eV": 0.0, "states_at_fermi_level_with_spin_orbit_per_eV_per_atom": 0.5, "dimensions_of_bonding": 3, "is_polar": false, "nearest_neighbours_Å": {"Hf–Te": 2.85, "Hf–Sb": 2.9}, "neighbours": {"Hf1": "4 Te (1 at 2.85, 2 at 2.87 and 1 at 2.92 Å), 2 Sb at 2.90 Å and 1 Hf at 3.31 Å [HfTe₄, with angles of 85, 88, 96 and 179°]", "Hf2": "3 Te (2 at 2.88 and 1 at 2.90 Å), 3 Sb at 2.92 Å and 1 Hf at 3.31 Å", "Sb": "5 Hf (2 at 2.90 and 3 at 2.92 Å)", "Te1": "4 Hf (2 at 2.88, 1 at 2.90 and 1 at 2.92 Å)", "Te2": "3 Hf (1 at 2.85 and 2 at 2.87 Å)"}, "lowest_mixture_of_other_formulas": [{"formula": "HfTe2", "space_group": "P-3m1", "share_of_atoms": 0.6, "formation_energy_eV_per_atom": -0.981, "structure_is_from": "the Materials Project"}, {"formula": "HfSb", "space_group": "Cmcm", "share_of_atoms": 0.4, "formation_energy_eV_per_atom": -0.651, "structure_is_from": "the Materials Project"}], "energy_above_that_mixture_meV_per_atom": 43}, "structure": {"cell": {"a": 7.086, "b": 4.002, "c": 10.171, "beta": 104.45}, "sites": [["Hf", "2e", 0.129, 0.25, 0.1578], ["Hf", "2e", 0.256, 0.25, 0.4941], ["Sb", "2e", 0.9934, 0.25, 0.6739], ["Te", "2e", 0.5297, 0.25, 0.3245], ["Te", "2e", 0.7362, 0.25, 0.9992]], "relaxed_in": "r²SCAN+rVV10", "before_relaxation": {"source": "a calculated one from the Alexandria database", "space_group": "P2_1/m", "cell": {"a": 7.132, "b": 4.007, "c": 10.286, "beta": 104.97}, "sites": [["Hf", "2e", 0.1265, 0.25, 0.1572], ["Hf", "2e", 0.2553, 0.25, 0.4925], ["Sb", "2e", 0.9991, 0.25, 0.6759], ["Te", "2e", 0.5287, 0.25, 0.3254], ["Te", "2e", 0.734, 0.25, 0.9965]]}}, "notes_on_the_results": {"notes": ["Through its 4 Te, Hf1 shares edges with 2 Hf, and corners with 5 Hf (Hf–Te–Hf 69 to 131°). Through its 3 Te, Hf2 shares edges with 2 Hf, and corners with 5 Hf (Hf–Te–Hf 69 to 131°). That count leaves out Sb.", "No lower state came from starting with parallel or opposed spins. The first, coarse run had moments, which died in the relaxation."], "on_the_method": {"known_error": "On compounds with a large volume per atom in our tests, it missed measured formation enthalpies by 0.06 eV per atom and volumes by 1.7% on average. Its competing phases and elements may have used any of our builds. Put on one zero, their energies agreed within 0.13 meV per atom in nine of ten, but about one magnetic run in fifty ended in another state."}}, "run_times": {"relaxation_and_ground_state": ["The learned potential PET-MAD, first guess at the structure, which DFT may not use (10 atoms): 11 s on 4 vCPUs (AMD EPYC).", "r²SCAN+rVV10 single point, 4 runs (10 atoms): from 10 s (120 k-points, light settings) to 71 s (36 k-points, spin-polarised) on 4 vCPUs, summing to 1.7 min.", "r²SCAN+rVV10 single point, 9 runs: from 11 s (10 atoms, 336 k-points) to 30 s (20 atoms, 60 k-points, spin-polarised, light settings) on 16 vCPUs, summing to 2.9 min.", "r²SCAN+rVV10 relaxation, 2 runs (10 atoms, 144 k-points, spin-polarised, 6 steps): 41 to 42 s each on 16 vCPUs.", "r²SCAN+rVV10 single point with band energies (10 atoms, 150 k-points, bands at 252 k-points): 11 s on 16 vCPUs (AMD EPYC).", "r²SCAN+rVV10 single point with density of states (10 atoms, 72 k-points, 576-point k-mesh for the density of states): 14 s on 16 vCPUs (AMD EPYC).", "r²SCAN+rVV10+SOC single point with density of states (10 atoms, 72 k-points, 576-point k-mesh for the density of states): 1.8 min on 16 vCPUs (Intel Xeon).", "Together these used 1.9 vCPU-hours."]}}